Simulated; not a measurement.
{"formula": "C11H10AgN3O3", "space_group": "P2/c", "property": "Bader charges", "method": {"name": "r²SCAN+rVV10, with Bader's analysis of the density", "program": "our DFT code", "known_error": "In our tests on over 100 crystals, our DFT code's and VASP's mean charges of an element differed by 0.01 e in the median, and by about 0.3 e at most, in perchlorates, where our DFT code's match a calculation with all the electrons."}, "notes": ["Sites are numbered by element in the order of the structure's list, and are given only where an element's atoms differ by 0.05 e or more.", "A Bader charge is not an oxidation state: in a salt it's usually smaller, and in an alloy it also counts how the atoms share the space.", "Our own script averages the atoms' charges, and gives any maximum of the density on a bond between two like atoms of a non-metal or metalloid to those atoms.", "The remaining notes are on the crystal's structure and ground state.", "r²SCAN+rVV10 puts Cu's and Ag's filled d levels too high, so such a compound's gap is typically 0.6 to 1.1 eV too narrow, and can close."], "values": {"mean_charges_e": {"Ag": 0.62, "C": 0.17, "O": -0.58, "N": -0.58, "H": 0.09}, "charges_of_unlike_sites_e": {"C1": -0.01, "C2": -0.04, "C3": -0.03, "C4": 0.52, "C5": -0.01, "C6": 0.53, "N1": 0.87, "N2": -1.31}, "mean_basin_volumes_Å3": {"Ag": 20.7, "C": 9.7, "O": 16.1, "N": 11.0, "H": 5.8}}, "structure": {"cell": {"a": 5.392, "b": 8.118, "c": 12.445, "beta": 93.45}, "sites": [["Ag", "2e", 0, 0.2559, 0.25], ["C", "2f", 0.5, 0.4887, 0.25], ["C", "4g", 0.2827, 0.3022, 0.9815], ["C", "4g", 0.2847, 0.3949, 0.0753], ["C", "4g", 0.3177, 0.2002, 0.4589], ["C", "4g", 0.4868, 0.2041, 0.9637], ["C", "4g", 0.4886, 0.3867, 0.1492], ["O", "2e", 0, 0.7324, 0.25], ["O", "4g", 0.0829, 0.0356, 0.6724], ["N", "2e", 0, 0.8869, 0.25], ["N", "4g", 0.3163, 0.2888, 0.3678], ["H", "4g", 0.1272, 0.3066, 0.9221], ["H", "4g", 0.1339, 0.4779, 0.0913], ["H", "4g", 0.1564, 0.1236, 0.4692], ["H", "4g", 0.3359, 0.4318, 0.7488], ["H", "4g", 0.4987, 0.1313, 0.8912]], "relaxed_in": "r²SCAN+rVV10", "starting_structure": "a measured one from the Crystallography Open Database"}, "ground_state": {"method": "r²SCAN+rVV10", "program": "our DFT code", "energy_above_hull_meV_per_atom": 367, "magnetic_order": "none"}, "notes_on_the_results": {"notes": ["The remaining notes are on the crystal's structure and ground state.", "Its volume ends 6% smaller than in the measured structure from which it began. The calculation leaves out thermal and zero-point expansion."]}, "run_times": {"this_property": ["Our DFT code, r²SCAN+rVV10 single point with Bader charges (56 atoms, 72 k-points): 24 s on 16 vCPUs (AMD EPYC)."]}}